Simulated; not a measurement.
{"formula": "SrZnAs2O7", "space_group": "P2_1/c", "property": "electric field gradients and quadrupole couplings", "method": {"name": "r²SCAN", "program": "dft", "known_error": "In our tests on 74 crystals, 83 quadrupole couplings of various elements lay typically 10% from the measured ones, and within 25% four times in five, though small ones can be far off."}, "notes": ["The gradients are for atoms at rest. Vzz is the tensor's principal value of largest size. A coupling is the size of eQVzz/h, for the isotope's tabulated quadrupole moment Q (Stone, IAEA, INDC(NDS)-0833, 2021). A site's number counts its element's sites in the structure's order.", "The remaining notes are on the crystal's structure and ground state.", "The gap in r²SCAN is typically 20 to 30% too narrow, by our tests."], "values": {"sites": {"Sr": {"Vzz_1e21_V_per_m2": 3.1, "asymmetry": 0.74, "isotope": "87Sr", "quadrupole_coupling_size_MHz": 22.9, "highest_NQR_line_MHz": 3.63}, "Zn": {"Vzz_1e21_V_per_m2": 5.67, "asymmetry": 0.74, "isotope": "67Zn", "quadrupole_coupling_size_MHz": 16.7, "highest_NQR_line_MHz": 4.62}, "As1": {"Vzz_1e21_V_per_m2": 11.4, "asymmetry": 0.47, "Vzz_axis": "towards a neighbouring O", "isotope": "75As", "quadrupole_coupling_size_MHz": 85.6, "highest_NQR_line_MHz": 44.4}, "As2": {"Vzz_1e21_V_per_m2": 10.7, "asymmetry": 0.45, "Vzz_axis": "towards a neighbouring O", "isotope": "75As", "quadrupole_coupling_size_MHz": 80.4, "highest_NQR_line_MHz": 41.5}, "O1": {"Vzz_1e21_V_per_m2": 13.4, "asymmetry": 0.36, "isotope": "17O", "quadrupole_coupling_size_MHz": 8.31, "highest_NQR_line_MHz": 2.43}, "O2": {"Vzz_1e21_V_per_m2": 13.1, "asymmetry": 0.1, "isotope": "17O", "quadrupole_coupling_size_MHz": 8.08, "highest_NQR_line_MHz": 2.42}, "O3": {"Vzz_1e21_V_per_m2": 12.5, "asymmetry": 0.38, "isotope": "17O", "quadrupole_coupling_size_MHz": 7.76, "highest_NQR_line_MHz": 2.27}, "O4": {"Vzz_1e21_V_per_m2": 12.2, "asymmetry": 0.28, "isotope": "17O", "quadrupole_coupling_size_MHz": 7.58, "highest_NQR_line_MHz": 2.24}, "O5": {"Vzz_1e21_V_per_m2": 13.8, "asymmetry": 0.8, "isotope": "17O", "quadrupole_coupling_size_MHz": 8.53, "highest_NQR_line_MHz": 2.33}, "O6": {"Vzz_1e21_V_per_m2": 14.1, "asymmetry": 0.36, "isotope": "17O", "quadrupole_coupling_size_MHz": 8.72, "highest_NQR_line_MHz": 2.55}, "O7": {"Vzz_1e21_V_per_m2": 13.0, "asymmetry": 0.41, "isotope": "17O", "quadrupole_coupling_size_MHz": 8.03, "highest_NQR_line_MHz": 2.34}}}, "structure": {"cell": {"a": 5.528, "b": 8.341, "c": 14.142, "beta": 111.89}, "sites": [["Sr", "4e", 0.0098, 0.17, 0.2185], ["Zn", "4e", 0.2719, 0.6437, 0.6099], ["As", "4e", 0.3417, 0.1941, 0.0142], ["As", "4e", 0.4166, 0.0233, 0.6616], ["O", "4e", 0.0979, 0.1725, 0.9009], ["O", "4e", 0.1737, 0.0463, 0.7023], ["O", "4e", 0.279, 0.0984, 0.1076], ["O", "4e", 0.3086, 0.6178, 0.7661], ["O", "4e", 0.3172, 0.1005, 0.5376], ["O", "4e", 0.3516, 0.6551, 0.4757], ["O", "4e", 0.4984, 0.1669, 0.3472]], "relaxed_in": "r²SCAN", "starting_structure": "a calculated one from the Materials Cloud three-dimensional crystals database, as copied in the data set Massive Atomic Diversity"}, "ground_state": {"method": "r²SCAN", "program": "dft", "energy_above_hull_meV_per_atom": 0, "magnetic_order": "none"}, "notes_on_the_results": {"notes": ["By Löwdin's projections, As1's p orbital along the axis of Vzz holds 0.66 electrons, and the two across it 0.66 each on average; As2's p orbital along the axis of Vzz holds 0.67 electrons, and the two across it 0.66 each on average. These counts move charge from anions to cations, so they compare only between sites with like neighbours, and to about 0.03 electron. In our tests an imbalance of under 0.2 electron followed the gradient poorly."]}, "run_times": {"this_property": ["r²SCAN single point with electric field gradients (44 atoms, 60 k-points): 22 s on 16 vCPUs (AMD EPYC).", "r²SCAN single point (44 atoms, 60 k-points): 41 s on 16 vCPUs (AMD EPYC).", "Together these used 17 vCPU-minutes."]}}